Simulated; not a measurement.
{"formula": "BaCrTeO6", "space_group": "C2", "property": "band gap and magnetic moments under pressure", "method": {"name": "r²SCAN, from cells of slightly less and more volume with the shape and atoms relaxed, at 0 K", "program": "dft", "known_error": "In our tests of r²SCAN on nine mostly stiff crystals without moments, the gap's dE/d ln V was on average 1.0 eV from the measured one and its dE/dP 7 meV per GPa, though a soft crystal's error per GPa can be many times that, and those tests say nothing of a magnet's slopes."}, "notes": ["The slopes leave out spin–orbit coupling, which can change them.", "The remaining notes are on the crystal's structure and ground state.", "r²SCAN can choose the wrong magnetic order, or give one to a crystal that really has none."], "caution": "Some of these results are doubtful; see the notes after them.", "values": {"gap_slope_with_pressure_meV_per_GPa": -5.3, "gap_slope_with_log_volume_eV": 0.49, "least_direct_gap_slope_with_log_volume_eV": 0.4, "log_moment_slope_with_log_volume": 0.26, "hydrostatic_bulk_modulus_GPa": 92.3}, "structure": {"cell": {"a": 5.215, "b": 8.814, "c": 5.781, "beta": 91.28}, "sites": [["Ba", "2a", 0, 0, 0], ["Cr", "2b", 0, 0.6728, 0.5], ["Te", "2b", 0, 0.3308, 0.5], ["O", "4c", 0.1094, 0.4986, 0.6883], ["O", "4c", 0.1949, 0.1919, 0.6893], ["O", "4c", 0.1955, 0.7982, 0.6893]], "relaxed_in": "r²SCAN", "starting_structure": "a calculated one from the Alexandria database"}, "ground_state": {"method": "r²SCAN", "program": "dft", "energy_above_hull_meV_per_atom": 30, "band_gap_eV": 0.93, "band_gap_with_spin_orbit_eV": 0.93, "magnetic_order": "antiferromagnetic"}, "notes_on_the_results": {"notes": ["With 2% less and more volume (steps of 0.02 in ln V), and the shape and atoms relaxed, in the same magnetic order, the pressure changes by +1.93 and −1.76 GPa, which is a bulk modulus of 92.3 GPa. Each 1% of volume changes a by 0.18%, b by 0.21% and c by 0.61%, and the angles too.", "The r²SCAN gap changes by −10 meV when squeezed and by +10 meV when stretched, so dE/d ln V is 0.49 eV and dE/dP is −5.3 meV per GPa.", "The least direct gap changes by −8 meV when squeezed and by +8 meV when stretched, so its dE/d ln V is 0.40 eV and its dE/dP is −4.4 meV per GPa.", "The integral of the spin density's size, which is 0.26 μB per atom, changes by −0.51% when squeezed and by +0.51% when stretched, so d ln m/d ln V is 0.26.", "A slope of under 1 eV in the volume is within the method's error, so even its sign is unsure.", "The remaining notes are on the crystal's structure and ground state.", "Without a U, the gap in r²SCAN of a compound with moments on an open d shell can be several times too narrow."]}, "run_times": {"this_property": ["r²SCAN relaxation in a fixed cell, 9 runs (18 atoms, 168 k-points, spin-polarised): from 55 s (2 steps) to 2.5 min (8 steps) on 16 vCPUs (AMD EPYC), summing to 15 min.", "r²SCAN single point with band energies, 3 runs (18 atoms, 168 k-points, spin-polarised): from 51 s (bands at 67 k-points) to 52 s (bands at 97 k-points) on 16 vCPUs (AMD EPYC), summing to 2.6 min.", "Together these used 4.8 vCPU-hours."]}}